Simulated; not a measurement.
{"material": "amorphous SiO₂/largely crystalline HfO₂ with an oxide layer of U, at 3.6×10¹⁴ cations/cm²", "family": "thinner and thicker dipole layers between amorphous silica and largely crystalline hafnia", "design": {"dopant": "U", "codopant": null, "share": 50, "cations": 4}, "added_cations_1e14_per_cm2": {"U": 3.63}, "method": "Learned potentials made this structure. NEP89 quenched the two films, and PET-MAD relaxed them, and then, with every mass set to 25 u, melted the middle of the stack at 5000 K, held it at 3200 K for 4.5 ps, cooled it to 1400 K in 9 ps and then to 100 K, and relaxed it. r²SCAN at 500 eV (PAW, Γ point, dipole correction) then relaxed it for up to 12 steps, towards 0.12 eV/Å. Atoms tagged 0 stayed where the potentials put them, and those tagged 2 moved as one body. The undoped stacks' and crystalline oxides' values were calculated beforehand in the DFT code, with the same PAW files. A threshold shift is the vacuum step of a blank, which is the same stack with a layer of HfO₂, less this stack's. The blank's layer has as many cations as this one. What HSE06 adds to the blank is taken from a blank with eight. No cell was tested for whether bonds still join the silica to the hafnia.", "check_against_measurements": "At this dose the method failed its check. With La, Al and Y, mean shifts from the blank were 0.165 V off, where predicting no shift gives 0.166, though the three came out in the measured order. From the stack with no layer, which wasn't the check's zero, they were 0.05 V off. The measured values were interpolated or scaled from other doses, and the other elements and quantities are unchecked at this one. No measured shift was compared for U.", "limits": "There is no silicon channel, gate metal or fixed charge, and the layer was put at the interface by hand. The potentials have no explicit long-range electrostatics. PET-MAD's energies favour large dipoles more than r²SCAN's do, so it probably exaggerates differences between layers. The slab's free faces can set its gap. The melt's height is fixed by an assumed volume for each oxide, which the added thickness mostly repeats.", "note": "This is one small glass. Its step scatters from glass to glass by 0.6 to 1.2 V, depending on the layer, so only the mean of many is a prediction. A state's shares are as the DFT code divides it among the atoms, and another division would give other shares.", "zero_of_the_shifts": "The blank only adds HfO₂ to HfO₂, which should shift nothing, yet its vacuum step lies 0.21 ± 0.05 V from that of the stack with no layer, for an unknown cause. So the zero of these shifts is unsure by about that much, and those from the blank were mostly more negative than the measured ones.", "threshold_shift_of_all_cells_V": {"mean": -0.295, "standard_error": 0.068, "cells": 122, "mean_from_the_stack_with_no_layer": -0.094}, "r2SCAN": {"vacuum_step_hafnia_less_silica_eV": -1.359, "slab_gap_eV": 1.438, "highest_filled_state_shares": {"O": 0.96, "Si": 0.0, "Hf": 0.04, "U": 0.0}, "lowest_empty_state_shares": {"O": 0.1, "Si": 0.0, "Hf": 0.01, "U": 0.9}, "threshold_shift_V": -0.043, "largest_force_left_eV_per_angstrom": 0.081, "dopants": {"U": {"effective_coordination_number": 4.11, "oxygen_bond_angstrom": 1.986, "share_of_its_oxygens_on_Si": 0.11, "share_of_its_oxygens_on_Hf": 0.72}}, "Si_O_Si_bridges": 42, "oxygens_on_one_Si": 12, "O_O_bonds": 0}, "structure_from_the_learned_potentials": {"cell_angstrom": [10.5, 10.5, 28.0], "elements": "O O O Si O Si Si Si Si O O O Si O O Si O O Si O Si O O Si O Si O Si O Si O O O O O Si O O Si O Si O O O O O O Si O O O O O O O Si O Si Si Si Si O Si O O O O O Si O O O O Hf O Hf Hf O O O O O O O O O Hf Hf O O O Hf O Hf O O O O Hf O Hf O O O Hf O Hf Hf O O O O Hf Hf Hf O Hf Hf O Hf O O O Hf Hf Hf O O O Hf O Hf O O O O O O O O Hf O O O O O O O U O O O U O O O O U O U", "tags": "1010011110010111110000110000100011111101010100100001000111101011010101002212212212222111212111222221221121112122122111121111221212211121211112221111111111111111", "positions_angstrom": [[3.42, 5.6, 9.212], [8.64, 5.703, 7.339], [2.093, 9.853, 9.096], [5.654, 4.928, 6.529], [6.681, 10.021, 8.638], [5.948, 0.909, 8.862], [0.715, 2.086, 11.028], [1.892, 5.363, 12.055], [1.918, 4.998, 9.034], [6.353, 4.644, 7.975], [8.553, 8.902, 7.22], [0.703, 9.02, 11.15], [1.719, 0.686, 8.32], [10.279, 0.866, 11.522], [8.611, 5.264, 12.29], [9.849, 9.907, 11.047], [4.59, 0.565, 9.661], [0.998, 6.635, 12.513], [2.967, 1.622, 5.75], [2.766, 3.223, 5.439], [8.082, 9.222, 8.718], [2.188, 3.916, 7.808], [7.636, 7.92, 9.597], [2.194, 9.22, 10.589], [8.873, 7.211, 5.191], [7.969, 4.474, 8.185], [9.904, 9.843, 5.179], [2.728, 4.519, 6.393], [9.217, 5.698, 18.445], [0.227, 0.651, 5.72], [0.451, 7.987, 6.561], [4.494, 1.259, 5.257], [5.27, 3.529, 11.113], [9.277, 9.943, 9.528], [8.29, 4.436, 9.761], [3.595, 7.185, 9.033], [1.27, 1.768, 9.513], [6.104, 6.495, 11.228], [8.563, 2.838, 5.797], [7.635, 2.912, 11.979], [8.208, 5.837, 5.768], [6.854, 1.823, 9.828], [2.876, 1.287, 7.345], [5.68, 9.096, 11.091], [8.455, 3.114, 7.411], [5.592, 3.574, 5.663], [4.4, 3.5, 13.825], [9.53, 8.482, 6.007], [0.432, 0.506, 7.336], [6.58, 5.996, 5.72], [1.726, 0.815, 5.058], [2.899, 7.802, 10.36], [4.114, 5.325, 6.654], [0.811, 6.047, 8.347], [7.326, 1.817, 5.382], [6.156, 7.771, 10.261], [3.184, 10.099, 11.54], [4.734, 10.406, 11.163], [2.724, 0.229, 16.251], [1.43, 6.865, 7.095], [6.3, 2.311, 11.273], [1.761, 5.754, 5.944], [8.698, 3.996, 11.293], [1.523, 4.732, 10.581], [8.563, 4.352, 5.112], [3.903, 9.617, 16.171], [5.712, 1.647, 7.496], [5.14, 7.592, 8.984], [5.797, 2.002, 5.925], [8.716, 9.413, 12.065], [2.737, 7.598, 7.725], [9.898, 2.016, 5.416], [8.1, 3.048, 21.128], [9.574, 10.047, 22.513], [4.275, 3.567, 18.463], [9.576, 3.047, 22.513], [1.737, 8.296, 21.41], [5.67, 5.413, 17.248], [0.37, 4.795, 22.881], [2.85, 6.546, 21.125], [2.844, 3.667, 15.96], [5.571, 6.548, 20.931], [8.429, 1.298, 22.941], [3.178, 4.797, 22.939], [8.098, 6.55, 21.129], [9.519, 8.823, 18.37], [7.871, 9.971, 18.807], [8.155, 6.072, 14.065], [0.369, 8.297, 22.884], [1.529, 4.8, 19.233], [5.57, 10.047, 20.932], [0.625, 9.965, 18.673], [6.22, 7.937, 16.659], [9.494, 4.567, 16.612], [0.324, 3.046, 20.925], [5.618, 1.296, 22.888], [2.852, 3.047, 21.125], [8.43, 8.299, 22.942], [4.324, 3.046, 22.515], [1.532, 8.222, 19.246], [6.987, 1.298, 21.417], [3.177, 1.298, 22.938], [1.998, 8.018, 14.839], [6.91, 4.835, 19.323], [6.989, 4.798, 21.415], [6.334, 5.14, 14.044], [7.245, 6.448, 18.084], [0.561, 6.476, 18.774], [0.321, 10.046, 20.926], [4.126, 6.21, 15.215], [0.322, 6.547, 20.926], [8.43, 4.8, 22.94], [5.252, 5.079, 12.278], [6.985, 8.298, 21.418], [1.739, 4.795, 21.41], [1.372, 1.538, 19.211], [8.402, 9.337, 13.964], [2.58, 2.716, 13.888], [8.37, 3.134, 17.805], [4.321, 10.046, 22.516], [9.543, 7.702, 14.425], [7.07, 7.768, 13.942], [7.073, 8.168, 19.223], [10.007, 2.644, 19.031], [1.738, 1.297, 21.409], [9.574, 6.547, 22.513], [6.749, 10.349, 14.566], [5.619, 4.796, 22.885], [1.364, 10.097, 16.882], [4.322, 6.546, 22.515], [5.573, 3.046, 20.931], [6.176, 3.107, 18.645], [6.022, 2.735, 16.497], [7.283, 0.07, 17.025], [3.176, 8.297, 22.937], [2.432, 1.007, 14.857], [0.369, 1.298, 22.881], [6.864, 1.31, 19.327], [8.014, 5.901, 16.193], [9.465, 0.794, 18.844], [2.508, 2.997, 17.904], [2.849, 10.047, 21.126], [8.098, 10.048, 21.129], [5.617, 8.297, 22.89], [1.939, 2.233, 12.077], [3.457, 5.719, 12.123], [0.416, 3.229, 17.362], [9.217, 0.406, 15.031], [0.945, 6.596, 14.63], [10.132, 3.294, 11.171], [0.647, 6.077, 16.766], [5.528, 1.062, 12.022], [7.733, 1.523, 15.774], [8.498, 3.188, 15.17], [1.67, 4.474, 13.43], [3.26, 1.311, 17.327], [10.031, 5.169, 14.667], [5.257, 8.452, 15.117], [4.445, 8.72, 13.565], [4.881, 4.499, 15.691]]}, "structure_after_r2SCAN": {"cell_angstrom": [10.5, 10.5, 28.0], "elements": "O O O Si O Si Si Si Si O O O Si O O Si O O Si O Si O O Si O Si O Si O Si O O O O O Si O O Si O Si O O O O O O Si O O O O O O O Si O Si Si Si Si O Si O O O O O Si O O O O Hf O Hf Hf O O O O O O O O O Hf Hf O O O Hf O Hf O O O O Hf O Hf O O O Hf O Hf Hf O O O O Hf Hf Hf O Hf Hf O Hf O O O Hf Hf Hf O O O Hf O Hf O O O O O O O O Hf O O O O O O O U O O O U O O O O U O U", "tags": "1010011110010111110000110000100011111101010100100001000111101011010101002212212212222111212111222221221121112122122111121111221212211121211112221111111111111111", "positions_angstrom": [[3.402, 5.596, 9.234], [8.64, 5.703, 7.339], [2.108, 9.859, 9.1], [5.654, 4.928, 6.529], [6.681, 10.021, 8.638], [5.946, 0.905, 8.853], [0.656, 2.048, 11.01], [1.819, 5.29, 12.025], [1.907, 4.989, 9.023], [6.353, 4.644, 7.975], [8.553, 8.902, 7.22], [0.732, 9.0, 11.153], [1.719, 0.686, 8.32], [10.229, 0.829, 11.522], [8.535, 5.245, 12.267], [9.86, 9.852, 11.054], [4.594, 0.549, 9.659], [0.925, 6.556, 12.516], [2.967, 1.622, 5.75], [2.766, 3.223, 5.439], [8.082, 9.222, 8.718], [2.188, 3.916, 7.808], [7.631, 7.907, 9.585], [2.216, 9.217, 10.587], [8.873, 7.211, 5.191], [7.969, 4.474, 8.185], [9.904, 9.843, 5.179], [2.728, 4.519, 6.393], [9.028, 5.406, 18.374], [0.227, 0.651, 5.72], [0.451, 7.987, 6.561], [4.494, 1.259, 5.257], [5.188, 3.454, 11.088], [9.279, 9.912, 9.544], [8.279, 4.428, 9.757], [3.594, 7.177, 9.024], [1.226, 1.756, 9.502], [6.056, 6.452, 11.18], [8.563, 2.838, 5.797], [7.572, 2.917, 11.974], [8.208, 5.837, 5.768], [6.852, 1.815, 9.824], [2.876, 1.287, 7.345], [5.677, 9.057, 11.081], [8.455, 3.114, 7.411], [5.592, 3.574, 5.663], [4.272, 3.355, 13.842], [9.53, 8.482, 6.007], [0.432, 0.506, 7.336], [6.58, 5.996, 5.72], [1.726, 0.815, 5.058], [2.927, 7.803, 10.36], [4.114, 5.325, 6.654], [0.811, 6.047, 8.347], [7.326, 1.817, 5.382], [6.148, 7.745, 10.226], [3.2, 10.086, 11.554], [4.744, 10.375, 11.149], [2.567, 0.037, 16.183], [1.43, 6.865, 7.095], [6.266, 2.278, 11.257], [1.761, 5.754, 5.944], [8.652, 3.974, 11.281], [1.472, 4.678, 10.551], [8.563, 4.352, 5.112], [3.788, 9.472, 16.031], [5.712, 1.647, 7.496], [5.139, 7.575, 8.947], [5.797, 2.002, 5.925], [8.764, 9.302, 12.088], [2.737, 7.598, 7.725], [9.898, 2.016, 5.416], [7.862, 2.744, 21.036], [9.336, 9.743, 22.42], [4.078, 3.403, 18.342], [9.338, 2.743, 22.42], [1.498, 7.993, 21.317], [5.367, 5.357, 17.214], [0.132, 4.491, 22.788], [2.612, 6.243, 21.033], [2.645, 3.512, 15.903], [5.333, 6.245, 20.839], [8.191, 0.994, 22.849], [2.939, 4.493, 22.847], [7.86, 6.246, 21.037], [9.267, 8.579, 18.17], [7.627, 9.7, 18.701], [8.022, 5.934, 14.055], [0.131, 7.994, 22.791], [1.329, 4.49, 19.153], [5.332, 9.743, 20.84], [0.382, 9.682, 18.572], [6.14, 7.782, 16.562], [9.323, 4.308, 16.534], [0.085, 2.742, 20.832], [5.38, 0.993, 22.796], [2.614, 2.743, 21.032], [8.191, 7.995, 22.849], [4.085, 2.742, 22.423], [1.277, 7.942, 19.153], [6.749, 0.994, 21.324], [2.938, 0.994, 22.846], [1.795, 7.848, 14.911], [6.707, 4.53, 19.207], [6.75, 4.494, 21.323], [6.154, 5.092, 13.992], [7.055, 6.182, 18.042], [0.369, 6.178, 18.715], [0.082, 9.742, 20.834], [3.883, 6.043, 15.166], [0.083, 6.244, 20.834], [8.192, 4.496, 22.848], [5.174, 5.042, 12.192], [6.747, 7.995, 21.326], [1.501, 4.492, 21.317], [1.144, 1.255, 19.111], [8.374, 9.17, 13.958], [2.444, 2.582, 13.89], [8.168, 2.811, 17.678], [4.082, 9.743, 22.424], [9.457, 7.506, 14.459], [6.992, 7.668, 13.894], [6.868, 7.885, 19.149], [9.8, 2.343, 18.945], [1.5, 0.994, 21.317], [9.336, 6.244, 22.42], [6.684, 10.25, 14.468], [5.38, 4.493, 22.793], [1.236, 9.866, 16.833], [4.083, 6.242, 22.423], [5.335, 2.742, 20.839], [5.938, 2.808, 18.59], [5.818, 2.629, 16.412], [7.019, -0.084, 16.956], [2.938, 7.993, 22.845], [2.254, 0.845, 14.806], [0.131, 0.994, 22.788], [6.621, 1.015, 19.248], [7.786, 5.596, 16.148], [9.224, 0.507, 18.803], [2.306, 2.774, 17.845], [2.61, 9.744, 21.033], [7.86, 9.744, 21.036], [5.379, 7.993, 22.798], [1.884, 2.18, 12.05], [3.374, 5.657, 12.122], [0.216, 2.968, 17.281], [9.107, 0.218, 15.085], [0.841, 6.368, 14.624], [10.081, 3.259, 11.192], [0.49, 5.794, 16.718], [5.546, 1.013, 12.02], [7.54, 1.328, 15.7], [8.371, 2.924, 15.058], [1.574, 4.384, 13.391], [3.108, 1.113, 17.265], [9.862, 4.953, 14.625], [5.141, 8.244, 15.046], [4.32, 8.491, 13.504], [4.7, 4.365, 15.671]]}, "run_times": ["melt and quench of 2 cells with the learned potential PET-MAD, 64 runs (160 atoms): 1,976 to 4,891 s each on 4 vCPUs (AMD EPYC, Intel Xeon).", "r²SCAN relaxation, 128 runs (160 atoms): 357 to 4,882 s each on 16 vCPUs (AMD EPYC, Intel Xeon).", "HSE06 single point, 4 runs (160 atoms): 571 to 777 s each on 16 vCPUs (AMD EPYC)."]}